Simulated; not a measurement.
{"formula": "AlH3", "space_group": "Fd-3m", "property": "orbital make-up of the electronic states", "method": {"name": "r²SCAN, with Löwdin's projections of the states", "program": "our DFT code", "known_error": "In our tests on 61 crystals, our DFT code and VASP agreed within 0.05 eV on a centre and 1 point on a share nine times in ten, but another choice of orbitals often changes a share by 10 to 60% of itself, and typically moves a centre by 0.1 eV, or by 0.3 for an early metal's d and 0.7 for a metal's p."}, "notes": ["Our DFT code projects the states on free atoms' orbitals, made orthogonal by Löwdin's method, and our own script averages over energy, so counts and shares are approximate.", "A shell's centre is the mean energy of the middle 80% of its filled states, over all its element's atoms, and its marks are the means around their 10% and 90% points. Its count includes its share of the bonds, so a formally empty shell has one too.", "Energies are from the valence-band top, and states are counted down to −12 eV, or −17 for Al 3p. A shell may have gaps between its marks, so its centre is a mean and needn't be a level. Weight in a distant band can pull a mark far out, and the centre too.", "The shares of the highest filled and the lowest empty state are means over any states that are degenerate with them. Those within 0.3 eV can differ, since a flatter band nearby can outweigh that state.", "The remaining notes are on the crystal's structure and ground state.", "A real form can lie above another if it is made at high pressure or temperature. DFT can also misrank two forms, as r²SCAN puts rutile above anatase, and hcp Co above bcc.", "The gap in r²SCAN is typically 20 to 30% too narrow, by our tests."], "caution": "Some of these results are doubtful; see the notes after them.", "values": {"filled_shells": {"Al 3p": {"electrons_per_atom": 1.6, "centre_eV": -3.68, "lower_mark_eV": -6.8, "upper_mark_eV": -1.6}, "H 1s": {"electrons_per_atom": 1.2, "centre_eV": -3.26, "lower_mark_eV": -7.0, "upper_mark_eV": -0.9}}, "shares_within_0.3_eV_of_the_valence_band_top_percent": {"H 1s": 94, "Al 3p": 3, "the rest": 2}, "shares_within_0.3_eV_of_the_conduction_band_bottom_percent": {"Al 3p": 39, "H 1s": 4, "the rest": 56}, "shares_of_the_highest_filled_state_percent": {"H 1s": 98, "the rest": 2}, "shares_of_the_lowest_empty_state_percent": {"Al 3p": 40, "H 1s": 1, "the rest": 59}}, "structure": {"origin_choice": 2, "cell": {"a": 9.003}, "sites": [["Al", "16c", 0, 0, 0], ["H", "48f", 0.3191, 0.125, 0.125]], "relaxed_in": "r²SCAN", "starting_structure": "a calculated one from the Materials Project"}, "ground_state": {"method": "r²SCAN", "program": "our DFT code", "energy_above_hull_meV_per_atom": 10, "magnetic_order": "none"}, "notes_on_the_results": {"notes": ["The rest of the states lies in shells that aren't named, such as most elements' outer s, or in no orbital, as between the atoms. At the conduction-band bottom it is so large that the named shells are a poor description.", "The remaining notes are on the crystal's structure and ground state.", "The crystal lies 10 meV per atom above another structure of this formula, one from the Materials Project in space group R-3c."]}, "run_times": {"this_property": ["Our DFT code, r²SCAN single point with density of states (16 atoms, 5×5×5 k-mesh, 11×11×11 k-mesh for the density of states): 5 s on 16 vCPUs (AMD EPYC)."]}}